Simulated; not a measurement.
{"formula": "Y2MnNiGe4", "space_group": "Amm2", "property": "electric field gradients and quadrupole couplings", "method": {"name": "r²SCAN", "program": "our DFT code", "known_error": "In our tests on 74 crystals, none a known magnet or with a U, 83 quadrupole couplings lay typically 10% from the measured ones, but small ones can be far off, and in four salts with nearly degenerate d orbitals Fe's Mössbauer splittings were mostly 1.6 to 3 times too large."}, "notes": ["The gradients are for atoms at rest. Vzz is the tensor's principal value of largest size. A coupling is the size of eQVzz/h, for the isotope's tabulated quadrupole moment Q (Stone, IAEA, INDC(NDS)-0833, 2021). A site's number counts its element's sites in the structure's order.", "The gradient at Ni is less sure than the known error says. In our repeats of gradients over 0.3 × 10²¹ V/m² that passed our other checks, our DFT code's and VASP's sizes differed by over a quarter at 17 of 48 sites of Ni and 12 of 44 of Ir, against 4% of all others.", "The gradients are those of the magnetic state, whose order, uneven filling of the orbitals or slight distortion can give a site a gradient or an asymmetry that the structure's symmetry forbids. Where it makes a site's atoms differ, the largest is given. An NQR line leaves out the hyperfine field of that order, which would split it.", "The remaining notes are on the crystal's structure and ground state.", "r²SCAN can give a metal moments that are too large, or that the real one lacks, and can choose the wrong order."], "structure": {"cell": {"a": 4.26, "b": 4.15, "c": 16.793}, "sites": [["Y", "2a", 0, 0, 0], ["Y", "2b", 0.5, 0, 0.2109], ["Mn", "2a", 0, 0, 0.7855], ["Ni", "2b", 0.5, 0, 0.429], ["Ge", "2a", 0, 0, 0.3654], ["Ge", "2a", 0, 0, 0.6439], ["Ge", "2b", 0.5, 0, 0.5641], ["Ge", "2b", 0.5, 0, 0.8601]], "relaxed_in": "r²SCAN", "starting_structure": "a calculated one from the Open Quantum Materials Database"}, "values": {"sites": {"Y1": {"Vzz_1e21_V_per_m2": -1.12, "asymmetry": 0.73}, "Y2": {"Vzz_1e21_V_per_m2": 2.25, "asymmetry": 0.58}, "Mn": {"Vzz_1e21_V_per_m2": -3.07, "asymmetry": 0.76, "Vzz_axis": "along c (towards a neighbouring Ge)", "isotope": "55Mn", "quadrupole_coupling_size_MHz": 24.5, "highest_NQR_line_MHz": 6.74}, "Ni": {"Vzz_1e21_V_per_m2": 1.12, "asymmetry": 0.34, "isotope": "61Ni", "quadrupole_coupling_size_MHz": 4.4, "highest_NQR_line_MHz": 2.24}, "Ge1": {"Vzz_1e21_V_per_m2": -6.98, "asymmetry": 0.64, "isotope": "73Ge", "quadrupole_coupling_size_MHz": 33.1, "highest_NQR_line_MHz": 5.32}, "Ge2": {"Vzz_1e21_V_per_m2": 9.54, "asymmetry": 0.63, "isotope": "73Ge", "quadrupole_coupling_size_MHz": 45.2, "highest_NQR_line_MHz": 7.28}, "Ge3": {"Vzz_1e21_V_per_m2": 10.3, "asymmetry": 0.15, "isotope": "73Ge", "quadrupole_coupling_size_MHz": 48.7, "highest_NQR_line_MHz": 8.1}, "Ge4": {"Vzz_1e21_V_per_m2": -7.66, "asymmetry": 0.22, "isotope": "73Ge", "quadrupole_coupling_size_MHz": 36.3, "highest_NQR_line_MHz": 6.02}}}, "ground_state": {"method": "r²SCAN", "program": "our DFT code", "energy_above_hull_meV_per_atom": 95, "magnetic_order": "antiferromagnetic"}, "notes_on_the_results": {"notes": ["By Löwdin's projections, Mn's d orbitals hold 5.73 electrons, and dxy + dx²−y² − (dxz + dyz)/2 − dz² is −0.12, with z along the axis of Vzz. These counts move charge from anions to cations, so they compare only between sites with like neighbours, and to about 0.03 electron. A positive imbalance makes Vzz more positive, but uneven p orbitals, which aren't counted, often outweigh it.", "At Y1, Y2, Ni, Ge1, Ge2, Ge3 and Ge4, a coarser mesh of k-points may change the gradient by up to a quarter, or by 0.04 × 10²¹ V/m² where it is small."]}, "run_times": {"this_property": ["Our DFT code, r²SCAN single point with electric field gradients, 2 runs (16 atoms, spin-polarised): 36 s (288 k-points) and 74 s (600 k-points) on 16 vCPUs.", "Our DFT code, r²SCAN single point (16 atoms, 288 k-points, spin-polarised): 47 s on 16 vCPUs (AMD EPYC).", "Together these used 42 vCPU-minutes."]}}